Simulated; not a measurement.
{"material": "P4₂/mnm TaO₂(110) on Cmcm ZrSi₂(001)", "family": "joints between two conductors", "design": {"substrate": "ZrSi2", "film": "TaO2", "fit": 1}, "method": "One abrupt interface between two stoichiometric slabs in vacuum, at 0 K, with the film strained to the substrate. Indices are on the axes of each space group's standard setting. Each crystal was relaxed beforehand in r²SCAN+rVV10 in VASP. The learned potential PET-MAD ranked its faces and endings, and with D3 chose the arrangement, and but for magnetic metals and some other magnets set the film's thinning and inner displacements and each slab's far face, which DFT holds as they are. r²SCAN+rVV10 in our DFT code (PAW, 480 eV, dipole correction) relaxed up to 6 Å on each side of the interface, and the same atoms of each slab alone, for up to three pairs of endings. The values are those of the pair with the highest work of separation less the cost of its two cuts, which is the potential's less what the bare slabs gain in DFT.", "check_against_measurements": {"summary": "The works were compared with published values for 30 pairs. The 6 pairs of solid elements, whose values rest on estimated surface energies, were 0.27 J/m² off (root mean square), but the 24 of a metal on a carbide, nitride or boride, mostly measured as liquid drops and then raised by 28% (the median by which the solid metals' calculated surface energies exceed their liquids' measured surface tensions), were 1.3 J/m² too high on average, and their differences hardly beat predicting none (1.15 against 1.26 J/m²). The work functions of 41 faces, nearly all of elements, were 0.31 eV off, and 0.11 eV too low on average. Works between other compounds, and the distance, are unchecked. About a fifth of the library was added after this comparison: most of its magnets, ordered alloys and semimetals, every crystal of over 24 atoms, and those with Pr, Nd or a noble gas.", "properties": {"work of separation": {"bar": "missed, with an error in a change of 1.18 J/m², against a bar of 0.45 and 1.44 for predicting no change", "least_change_taken_as_resolved": "1.45 J/m²"}, "contact potential": {"bar": "missed, with an error in a change of 0.41 eV, against a bar of 0.30 and 0.82 for predicting no change", "least_change_taken_as_resolved": "0.45 eV"}}}, "warnings": ["Nothing tests how far the two crystals would react in time, or whether this interface could be grown. Other faces, endings or oxygen contents can give very different values."], "caution": "Some of these results are doubtful; see the notes after them.", "substrate": {"formula": "ZrSi2", "space_group": "Cmcm", "lattice_lengths_A": [3.682, 14.811, 3.664], "face": "(001)", "cells_in_the_ending": 1, "outer_planes_before_relaxing": "ZrSi₂, ZrSi₂ at 1.8 Å", "on_the_relaxed_bare_face": "each element's outermost atom lies at a depth of 0.0 Å for Si and 0.2 Å for Zr", "bare_work_function_eV": 4.44}, "film": {"formula": "TaO2", "space_group": "P4_2/mnm", "lattice_lengths_A": [4.948, 4.948, 2.853], "face": "(110)", "cells_in_the_ending": 1, "outer_planes_before_relaxing": "O, Ta₂O₂ at 1.5 Å", "on_the_relaxed_bare_face": "each element's outermost atom lies at a depth of 0.0 Å for O and 1.1 Å for Ta", "note": "The lattice lengths are the unstrained crystal's, and the bare levels the strained film's.", "bare_work_function_eV": 3.7}, "fit": "4 cells of TaO₂(110) on 3 of ZrSi₂(001), with [1-1-1] along [1-10], in 81.8 Å² and 159 atoms; the film is strained by +4.2% and −1.7% in the plane and −1.5% along its normal", "values": {"work_of_separation_J_per_m2": 1.43, "shortest_distance_across_A": 1.73, "contact_potential_eV": -0.74}, "standard_errors": {}, "definitions": {"work_of_separation_J_per_m2": "The energy to part the interface into two relaxed slabs, with the film still strained.", "shortest_distance_across_A": "The shortest distance between an atom of the substrate and one of the film.", "contact_potential_eV": "The film's work function less the substrate's, on the bare faces that join."}, "search": ["the learned potential PET-MAD, with D3's dispersion, relaxed 32 placings, and has a work of separation of 1.66 J/m² for this one", "ZrSi₂ ends, before relaxing and in one cell of its face, in ZrSi₂, ZrSi₂ at 1.8 Å", "TaO₂ ends, before relaxing and in one cell of its face, in O, Ta₂O₂ at 1.5 Å"], "other_endings": [], "bonding": "shortest distance across 1.73 Å (O–Si, the film's atom first); contacts within 1.17 times their covalent radii and 0.7 Å of both atoms' shortest: O–Si 2.4 per nm² at 1.73–1.79 Å, O–Zr 2.4 per nm² at 2.12–2.17 Å, Ta–Si 4.9 per nm² at 2.53–2.74 Å, Ta–Zr 1.2 per nm² at 3.02 Å", "structure": {"cell_A": [[-1.841, 7.406, 0.0], [-11.046, 0.0, 0.0], [0.0, 0.0, 40.32]], "symbols": "Zr Si Si Zr Si Si Zr Si Si Zr Si Si Zr Si Si Zr Si Si Zr Si Si Zr Si Si Zr Si Si Zr Si Si Zr Si Si Zr Si Si Zr Si Si Zr Si Si Zr Si Si Zr Si Si Zr Si Si Zr Si Si Zr Si Si Zr Si Si Zr Si Si O Ta Ta O O O O Ta Ta O O O O Ta Ta O O O O Ta Ta O O O O Ta Ta O O O O Ta Ta O O O O Ta Ta O O O O Ta Ta O O O O Ta Ta O O O O Ta Ta O O O O Ta Ta O O O O Ta Ta O O O O Ta Ta O O O O Ta Ta O O O O Ta Ta O O O O Ta Ta O O O", "substrate_atoms": 63, "positions_from_the_learned_potential_A": [[-3.68, 1.54, 7.5], [-3.68, 6.88, 7.26], [-5.52, 3.62, 7.57], [-5.52, 5.86, 9.18], [-5.52, 0.73, 9.26], [-3.68, 3.7, 9.22], [-3.68, 1.57, 11.1], [-3.68, 6.6, 11.07], [-5.52, 3.71, 11.12], [-5.52, 5.84, 12.91], [-5.52, 0.77, 12.91], [-3.68, 3.7, 12.91], [-3.69, 1.56, 14.75], [-3.69, 6.6, 14.73], [-5.52, 3.7, 14.76], [-5.5, 5.85, 16.59], [-5.53, 0.7, 16.6], [-3.65, 3.71, 16.66], [-3.6, 1.48, 18.28], [-3.65, 6.72, 18.55], [-5.53, 3.53, 18.28], [-11.04, 1.54, 7.5], [-11.04, 6.88, 7.26], [-1.84, 3.62, 7.57], [-1.84, 5.86, 9.18], [-1.84, 0.73, 9.26], [-11.04, 3.7, 9.22], [-11.05, 1.57, 11.1], [-11.05, 6.6, 11.07], [-1.84, 3.71, 11.12], [-1.84, 5.84, 12.91], [-1.84, 0.77, 12.91], [-11.05, 3.7, 12.91], [-11.03, 1.56, 14.73], [-11.07, 6.63, 14.73], [-1.85, 3.71, 14.72], [-1.87, 5.84, 16.55], [-1.81, 0.75, 16.5], [-11.07, 3.7, 16.61], [-11.07, 1.41, 18.38], [-9.53, 6.04, 19.06], [-1.74, 3.62, 18.36], [-7.36, 1.54, 7.5], [-7.36, 6.88, 7.26], [-9.2, 3.62, 7.57], [-9.2, 5.86, 9.18], [-9.2, 0.73, 9.26], [-7.36, 3.7, 9.22], [-7.36, 1.57, 11.1], [-7.36, 6.6, 11.07], [-9.2, 3.71, 11.12], [-9.21, 5.84, 12.91], [-9.21, 0.77, 12.91], [-7.36, 3.7, 12.91], [-7.39, 1.55, 14.77], [-7.32, 6.63, 14.73], [-9.21, 3.68, 14.7], [-9.17, 5.85, 16.45], [-9.24, 0.55, 16.67], [-7.39, 3.7, 16.66], [-7.43, 1.49, 18.35], [-7.23, 6.73, 18.61], [-9.32, 3.74, 18.27], [-1.38, 3.2, 33.06], [-3.44, 5.97, 31.53], [-2.52, 2.26, 31.85], [-3.75, 3.95, 31.95], [-5.44, 6.13, 31.98], [-1.37, 3.19, 30.38], [-3.46, 5.98, 29.68], [-1.38, 3.2, 28.29], [-4.6, 5.05, 28.2], [-5.77, 6.68, 28.31], [-3.44, 3.42, 28.32], [-3.45, 5.98, 26.81], [-1.38, 3.2, 26.25], [-3.54, 5.9, 24.74], [-2.53, 2.16, 24.78], [-3.65, 3.85, 24.89], [-5.52, 6.32, 24.84], [-1.39, 3.22, 23.64], [-3.42, 6.02, 22.75], [-1.45, 3.23, 20.83], [-4.68, 4.92, 21.49], [-5.81, 6.64, 21.45], [-3.38, 3.36, 21.5], [-3.56, 5.82, 20.09], [-3.68, 1.35, 33.06], [-5.75, 4.12, 31.53], [-4.82, 0.41, 31.85], [-6.06, 2.1, 31.95], [-7.74, 4.28, 31.98], [-3.67, 1.34, 30.38], [-5.76, 4.13, 29.68], [-3.68, 1.35, 28.29], [-6.91, 3.2, 28.2], [-8.07, 4.83, 28.31], [-5.74, 1.57, 28.32], [-5.76, 4.13, 26.81], [-3.68, 1.35, 26.25], [-5.64, 4.25, 24.86], [-5.02, 0.42, 24.75], [-6.05, 2.1, 24.89], [-7.77, 4.27, 24.88], [-3.68, 1.37, 23.49], [-5.79, 4.01, 22.95], [-3.67, 1.25, 21.18], [-6.77, 3.24, 21.41], [-8.07, 4.73, 21.47], [-5.64, 1.5, 21.45], [-5.67, 4.11, 19.92], [-7.82, 6.9, 33.06], [-8.05, 2.27, 31.53], [-8.97, 5.97, 31.85], [-8.36, 0.25, 31.95], [-10.04, 2.43, 31.98], [-7.82, 6.89, 30.38], [-8.06, 2.28, 29.68], [-7.83, 6.9, 28.29], [-9.21, 1.35, 28.2], [-10.38, 2.98, 28.31], [-9.88, 7.12, 28.32], [-8.06, 2.27, 26.81], [-7.83, 6.9, 26.25], [-8.16, 2.16, 24.8], [-8.8, 5.96, 24.76], [-8.28, 0.07, 24.88], [-10.15, 2.58, 24.92], [-7.81, 6.87, 23.25], [-7.91, 2.44, 22.88], [-7.93, 6.83, 21.15], [-9.21, 1.39, 21.78], [-10.53, 3.04, 21.47], [-9.96, 7.15, 21.74], [-7.99, 2.05, 20.31], [-10.13, 5.05, 33.06], [-10.35, 0.42, 31.53], [-11.27, 4.11, 31.85], [-1.45, 5.8, 31.95], [-1.29, 0.58, 31.98], [-10.12, 5.04, 30.38], [-10.36, 0.43, 29.68], [-10.13, 5.05, 28.29], [-2.3, 6.9, 28.2], [-1.63, 1.13, 28.31], [-12.18, 5.27, 28.32], [-10.36, 0.42, 26.81], [-10.13, 5.05, 26.25], [-10.25, 0.52, 24.75], [-11.3, 4.24, 24.82], [-12.49, 5.83, 24.87], [-1.31, 0.6, 24.87], [-10.16, 5.02, 23.44], [-10.57, 0.29, 22.8], [-10.1, 5.1, 21.32], [-2.37, 6.97, 21.19], [-1.68, 1.25, 21.5], [-12.18, 5.27, 21.25], [-10.26, 0.66, 20.23]], "relaxed_positions_A": [[-3.68, 1.54, 7.5], [-3.68, 6.88, 7.26], [-5.52, 3.62, 7.57], [-5.52, 5.86, 9.18], [-5.52, 0.73, 9.26], [-3.68, 3.7, 9.22], [-3.68, 1.57, 11.1], [-3.68, 6.6, 11.07], [-5.52, 3.71, 11.12], [-5.52, 5.84, 12.91], [-5.52, 0.77, 12.91], [-3.68, 3.7, 12.91], [-3.68, 1.55, 14.76], [-3.68, 6.63, 14.74], [-5.51, 3.69, 14.79], [-5.5, 5.85, 16.61], [-5.53, 0.68, 16.65], [-3.64, 3.71, 16.67], [-3.57, 1.47, 18.32], [-3.64, 6.68, 18.57], [-5.51, 3.52, 18.29], [-11.04, 1.54, 7.5], [-11.04, 6.88, 7.26], [-1.84, 3.62, 7.57], [-1.84, 5.86, 9.18], [-1.84, 0.73, 9.26], [-11.04, 3.7, 9.22], [-11.05, 1.57, 11.1], [-11.05, 6.6, 11.07], [-1.84, 3.71, 11.12], [-1.84, 5.84, 12.91], [-1.84, 0.77, 12.91], [-11.05, 3.7, 12.91], [-11.03, 1.54, 14.73], [-11.07, 6.66, 14.74], [-1.86, 3.7, 14.75], [-1.86, 5.84, 16.58], [-1.82, 0.72, 16.54], [-11.07, 3.68, 16.62], [-11.06, 1.41, 18.4], [-9.53, 6.0, 19.07], [-1.77, 3.61, 18.42], [-7.36, 1.54, 7.5], [-7.36, 6.88, 7.26], [-9.2, 3.62, 7.57], [-9.2, 5.86, 9.18], [-9.2, 0.73, 9.26], [-7.36, 3.7, 9.22], [-7.36, 1.57, 11.1], [-7.36, 6.6, 11.07], [-9.2, 3.71, 11.12], [-9.21, 5.84, 12.91], [-9.21, 0.77, 12.91], [-7.36, 3.7, 12.91], [-7.38, 1.54, 14.79], [-7.33, 6.65, 14.74], [-9.21, 3.67, 14.72], [-9.19, 5.85, 16.45], [-9.24, 0.58, 16.68], [-7.39, 3.7, 16.7], [-7.44, 1.48, 18.41], [-7.24, 6.69, 18.65], [-9.32, 3.72, 18.29], [-1.4, 3.16, 33.11], [-3.46, 5.94, 31.59], [-2.54, 2.23, 31.91], [-3.77, 3.92, 32.01], [-5.46, 6.1, 32.03], [-1.39, 3.16, 30.44], [-3.48, 5.95, 29.73], [-1.4, 3.16, 28.34], [-4.62, 5.01, 28.25], [-5.79, 6.64, 28.36], [-3.46, 3.39, 28.37], [-3.47, 5.94, 26.86], [-1.4, 3.16, 26.3], [-3.56, 5.85, 24.76], [-2.52, 2.1, 24.84], [-3.68, 3.81, 24.95], [-5.51, 6.32, 24.89], [-1.41, 3.18, 23.67], [-3.41, 5.98, 22.79], [-1.53, 3.14, 20.9], [-4.67, 4.87, 21.53], [-5.76, 6.58, 21.51], [-3.4, 3.3, 21.59], [-3.57, 5.79, 20.12], [-3.7, 1.31, 33.11], [-5.77, 4.09, 31.59], [-4.84, 0.38, 31.91], [-6.07, 2.06, 32.01], [-7.76, 4.25, 32.03], [-3.69, 1.3, 30.44], [-5.78, 4.1, 29.73], [-3.7, 1.31, 28.34], [-6.92, 3.16, 28.25], [-8.09, 4.79, 28.36], [-5.76, 1.53, 28.37], [-5.77, 4.09, 26.86], [-3.7, 1.31, 26.3], [-5.67, 4.23, 24.88], [-5.06, 0.4, 24.8], [-6.05, 2.07, 24.92], [-7.81, 4.22, 24.92], [-3.69, 1.34, 23.51], [-5.82, 3.94, 22.99], [-3.78, 1.13, 21.32], [-6.79, 3.24, 21.43], [-8.12, 4.66, 21.52], [-5.7, 1.49, 21.5], [-5.6, 4.03, 19.93], [-7.84, 6.87, 33.11], [-8.07, 2.24, 31.59], [-8.99, 5.93, 31.91], [-8.38, 0.21, 32.01], [-10.06, 2.39, 32.03], [-7.84, 6.86, 30.44], [-8.08, 2.25, 29.73], [-7.84, 6.87, 28.34], [-9.23, 1.31, 28.25], [-10.4, 2.94, 28.36], [-9.9, 7.09, 28.37], [-8.08, 2.24, 26.86], [-7.85, 6.87, 26.3], [-8.19, 2.09, 24.81], [-8.8, 5.91, 24.8], [-8.31, -0.04, 24.93], [-10.19, 2.57, 24.94], [-7.81, 6.81, 23.27], [-7.92, 2.41, 22.89], [-7.95, 6.76, 21.19], [-9.26, 1.38, 21.88], [-10.57, 2.99, 21.47], [-10.01, 7.14, 21.76], [-8.04, 2.03, 20.37], [-10.15, 5.02, 33.11], [-10.37, 0.38, 31.59], [-11.29, 4.08, 31.91], [-1.47, 5.77, 32.01], [-1.31, 0.54, 32.03], [-10.14, 5.01, 30.44], [-10.38, 0.39, 29.73], [-10.15, 5.02, 28.34], [-2.32, 6.87, 28.25], [-1.65, 1.09, 28.36], [-12.2, 5.24, 28.37], [-10.38, 0.39, 26.86], [-10.15, 5.01, 26.3], [-10.24, 0.5, 24.77], [-11.3, 4.22, 24.86], [-12.52, 5.76, 24.92], [-1.33, 0.56, 24.91], [-10.19, 5.01, 23.45], [-10.59, 0.2, 22.83], [-10.1, 5.1, 21.37], [-2.34, 6.9, 21.22], [-1.72, 1.12, 21.49], [-12.21, 5.17, 21.25], [-10.29, 0.59, 20.25]], "largest_force_eV_per_A": 0.116}, "notes_on_the_results": {"warnings": ["The joined cell has rearranged, moving an atom of Si in ZrSi₂ by 1.8 Å, and another search could end elsewhere."]}, "run_times": ["structure search with the learned potential PET-MAD and D3 (159 atoms): 246 s on 16 vCPUs (AMD EPYC).", "r²SCAN+rVV10 relaxation of a slab in our DFT code, 3 runs (63 to 159 atoms): 61 to 610 s each on 16 vCPUs (AMD EPYC, Intel Xeon).", "r²SCAN+rVV10 single point of a slab in our DFT code, 3 runs (63 to 159 atoms): 22 to 250 s each on 16 vCPUs (AMD EPYC, Intel Xeon)."]}